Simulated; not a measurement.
{"formula": "Rb2TlSb", "space_group": "P2_1/m", "property": "Bader charges", "method": {"name": "r²SCAN+rVV10, with Bader's analysis of the density", "program": "our DFT code", "known_error": "In our tests on over 100 crystals, our DFT code's and VASP's mean charges of an element differed by 0.01 e in the median, and by about 0.3 e at most, in perchlorates, where our DFT code's match a calculation with all the electrons."}, "notes": ["A Bader charge is not an oxidation state: in a salt it's usually smaller, and in an alloy it also counts how the atoms share the space.", "Our own script averages the atoms' charges, and gives any maximum of the density on a bond between two like atoms of a non-metal or metalloid to those atoms.", "The values leave out spin–orbit coupling.", "The remaining notes are on the crystal's structure and ground state.", "Without spin–orbit coupling, a narrow gap in r²SCAN+rVV10 of a compound of Sb, Te, Hg or Tl can be too wide as well as too narrow."], "values": {"mean_charges_e": {"Rb": 0.72, "Tl": -0.26, "Sb": -1.18}, "mean_basin_volumes_Å3": {"Rb": 33.6, "Tl": 47.3, "Sb": 58.0}}, "structure": {"cell": {"a": 7.374, "b": 4.733, "c": 10.482, "beta": 109.55}, "sites": [["Rb", "2e", 0.2119, 0.25, 0.4254], ["Rb", "2e", 0.7318, 0.25, 0.927], ["Tl", "2e", 0.643, 0.25, 0.2818], ["Sb", "2e", 0.1529, 0.25, 0.7834]], "relaxed_in": "r²SCAN+rVV10", "starting_structure": "a calculated one from the Alexandria database"}, "ground_state": {"method": "r²SCAN+rVV10", "program": "our DFT code", "energy_above_hull_meV_per_atom": 0, "magnetic_order": "none"}, "run_times": {"this_property": ["Our DFT code, r²SCAN+rVV10 single point with Bader charges (8 atoms, 120 k-points): 46 s on 4 vCPUs (Intel Xeon)."]}}